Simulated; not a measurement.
{"formula": "PbNi(SeO4)2", "space_group": "R-3", "property": "magnetic ordering temperature, exchange couplings and magnons", "method": {"name": "r²SCAN+U (U = 2.4 eV on Ni) fit to collinear orders' energies, with a classical Monte Carlo", "program": "The DFT code and UppASD 6.0.2", "known_error": "On oxides and fluorides with a U it was mostly too low, and came within a quarter of the measured ordering temperature for 7 of 9 in our first test but only 1 of 11 in a second, where it gave 0.1 to 2 times the measured one, and it was far too high for a ferromagnetic iodide."}, "notes": ["These values belong to the calculated collinear order, which may well not be the real one, and another order would have others.", "The couplings are from the energies of collinear orders, with the relaxed crystal held. 6 runs were made, in cells of up to 24 atoms. The k-meshes have 36 to 49 points.", "The model leaves out anisotropy, which can hold a collinear order against a small gain.", "The Curie–Weiss temperature is much rougher than an ordering temperature, and can have the wrong sign where couplings compete.", "A coupling's neighbours are the number of such pairs that an atom of its first site has, on average.", "With the same couplings, quantum spins S would have mean-field and Curie–Weiss temperatures (S + 1)/S times as large as these classical ones.", "With a U the couplings and magnons may still be too strong. Classical spins order too low, which can hide that in the temperature.", "The values leave out spin–orbit coupling.", "The remaining notes are on the crystal's structure and ground state.", "In our tests on oxides of divalent Mn or Ni, the gap in r²SCAN with a U was mostly too narrow, by up to 1.8 eV.", "With spin–orbit coupling a gap in r²SCAN+U is usually too narrow, so it needn't be nearer the real one than the gap without.", "r²SCAN+U can choose the wrong magnetic order, or give one to a crystal that really has none."], "caution": "Some of these results are doubtful; see the notes after them.", "structure": {"cell": {"a": 4.939, "c": 21.815}, "sites": [["Pb", "3a", 0, 0, 0], ["Ni", "3b", 0, 0, 0.5], ["Se", "6c", 0, 0, 0.2437], ["O", "6c", 0, 0, 0.3196], ["O", "18f", 0.0095, 0.3482, 0.8897]], "relaxed_in": "r²SCAN+U (U = 2.4 eV on Ni)", "starting_structure": "a calculated one from the Alexandria database"}, "values": {"curie_temperature_K": null, "mean_field_temperature_K": null, "curie_weiss_temperature_K": 4.9, "model_keeps_the_order": false, "magnon_bandwidth_meV": null, "mean_spins_with_what_they_induce_μB": {"Ni": 2.0}, "chief_couplings": [{"pair": "Ni–Ni", "distance_Å": 4.94, "neighbours": 6, "J_meV": 0.23}, {"pair": "Ni–Ni", "distance_Å": 7.81, "neighbours": 6, "J_meV": -0.02}, {"pair": "Ni–Ni", "distance_Å": 9.24, "neighbours": 6, "J_meV": 0.0}]}, "ground_state": {"method": "r²SCAN+U", "program": "dft", "energy_above_hull_meV_per_atom": 37, "magnetic_order": "ferromagnetic", "kind_of_order_is_decided_in_this_method": false}, "notes_on_the_results": {"notes": ["They are fitted to E = −Σ J e·e over pairs of unit vectors, so a positive J favours parallel spins. There are 3 couplings, out to 9.2 Å, which take in those of longer bonds. The fit has no separate term for one bond within that reach, at 8.56 Å, so its coupling is either missing or taken in by others. They have as many terms as there are energies, so nothing tests the fit. One of the orders lies 0.12 meV per spin below the calculated order.", "All of one atom's couplings add up to: Ni +1.27 meV.", "Cooled in UppASD, the model ends in another collinear order, 0.12 meV per spin below this order. That gain is 16.0% of the cooled state's energy. In that state the Ni–Ni pairs at 7.81 Å that are parallel in this order have a mean cosine of −1.00, and the Ni–Ni pairs at 9.24 Å that are parallel in this order have a mean cosine of −1.00.", "In a classical Monte Carlo (UppASD) the cooled state orders at 4.0 K, against 5.9 K in mean field. Since that state isn't the collinear order that was calculated, neither of its temperatures is given as a value.", "The remaining notes are on the crystal's structure and ground state.", "The magnetic order is undecided, since the lowest states are too close to rank with confidence."]}, "run_times": {"this_property": ["r²SCAN+U single point, 6 runs (24 atoms, spin-polarised): from 11 s (49 k-points) to 19 s (36 k-points) on 16 vCPUs (Intel Xeon), summing to 83 s.", "UppASD, classical Heisenberg Monte Carlo temperature scan with the model's ground state (1 spin and 9 couplings per cell, supercells of some thousands of spins): 20 s on 16 vCPUs (AMD EPYC).", "Together these used 27 vCPU-minutes."]}}